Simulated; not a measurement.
{"material": "amorphous Ta₀.₉Al₀.₁O₂.₄ on monolayer WSe₂", "family": "amorphous insulators on monolayer channels", "design": {"channel": "WSe2", "host": "Ta", "guest": "Al", "share": 0.1, "nitrogen": 0}, "what": "one cell of amorphous Ta₀.₉Al₀.₁O₂.₄", "formula": "Al3Ta27O72", "method": "Quenched from the melt with the learned potential PET-MAD, which also gave the vibrations, and relaxed with its cell in r²SCAN (our DFT code). The gap with vibrations is from one snapshot, so its difference from the gap at rest is noisy. A gap is at Γ. It passes over one filled level for every 20 anions, and up to as many empty ones that are spread over fewer than ten atoms. The optical permittivity is from r²SCAN in VASP.", "check_against_measurements": {"summary": "This method failed its check, against 20 barriers for holes by photoemission on MoS₂ and WS₂ of one or more layers. A change of insulator was 1.31 eV off (root mean square), where 0.5 was allowed and predicting no change gives 1.28. The values were 1.0 eV off, and the worst, one each of TiO₂ and ZnO, 2.5 eV. Three changes of channel on silica were 0.95 eV off, against 0.57. Six conduction edges by internal photoemission were from 0.4 eV too low to 1.4 eV too high. These figures are from before hydrogen was tethered to the anions in the melt. The channel's gap, which the barrier for electrons subtracts, is unchecked, as are the density, the permittivity and the bonds.", "properties": {}}, "caveats": ["By our own rule, a cell is partly crystallised if its cations' strongest Bragg peak is over half a perfect crystal's. Glassy ones have 0.15 to 0.4 of it, and some lie between.", "The hybrid's gaps of these glasses can miss those of real films by about 2 eV either way. Silica's is 9.9 eV against a measured 8.9 (Afanas'ev and Stesmans, 2000)."], "quench_ps": 13.8, "partly_crystallised": false, "density_g_cm3": 6.537, "optical_permittivity_zz": 3.781, "gap_ev": {"r2scan": 3.895, "hse06": 4.962, "dielectric_dependent_pbe0": 5.864, "dielectric_dependent_pbe0_with_vibrations": 5.678}, "cations": {"Al": {"anions_around": 4.333, "median_bond_angstrom": 1.766}, "Ta": {"anions_around": 5.481, "median_bond_angstrom": 1.954}}, "largest_force_left_ev_angstrom": 0.063, "structure_from_learned_potential": {"lattice_angstrom": [[11.539, 0.0, 0.0], [0.0, 11.539, 0.0], [0.0, 0.0, 11.539]], "sites_fractional": [["O", 0.6108, 0.139, 0.9166], ["O", 0.5605, 0.5104, 0.8269], ["O", 0.1215, 0.3629, 0.9439], ["O", 0.0574, 0.4091, 0.3699], ["Ta", 0.9267, 0.4412, 0.2706], ["Ta", 0.1571, 0.4863, 0.8571], ["O", 0.3357, 0.9648, 0.2638], ["Ta", 0.2833, 0.2399, 0.9112], ["O", 0.5302, 0.6818, 0.537], ["O", 0.119, 0.7395, 0.4037], ["Ta", 0.8559, 0.1876, 0.4529], ["O", 0.1466, 0.9491, 0.6308], ["O", 0.4105, 0.7187, 0.0195], ["O", 0.8748, 0.6887, 0.7575], ["O", 0.5111, 0.375, 0.2392], ["Ta", 0.1654, 0.2978, 0.4438], ["Ta", 0.7764, 0.7579, 0.0561], ["Ta", 0.4785, 0.6392, 0.1612], ["O", 0.6306, 0.7308, 0.1215], ["Ta", 0.757, 0.0544, 0.6588], ["O", 0.203, 0.1925, 0.7548], ["O", 0.4829, 0.0896, 0.4229], ["O", 0.9748, 0.3961, 0.1295], ["Al", 0.5366, 0.149, 0.5544], ["O", 0.199, 0.141, 0.4904], ["O", 0.6888, 0.1168, 0.5133], ["O", 0.8426, 0.0604, 0.3179], ["O", 0.1222, 0.9467, 0.2983], ["O", 0.1802, 0.3154, 0.1667], ["O", 0.3579, 0.0033, 0.7281], ["O", 0.1606, 0.1575, 0.9894], ["O", 0.652, 0.4311, 0.4127], ["O", 0.2161, 0.837, 0.9271], ["Ta", 0.9364, 0.711, 0.4053], ["O", 0.9236, 0.2397, 0.9719], ["O", 0.1502, 0.6193, 0.9477], ["O", 0.926, 0.8487, 0.3291], ["O", 0.153, 0.6841, 0.6668], ["O", 0.4274, 0.4891, 0.6285], ["O", 0.8129, 0.9, 0.1517], ["O", 0.2933, 0.8387, 0.4722], ["Ta", 0.9867, 0.6309, 0.6621], ["Ta", 0.3801, 0.3397, 0.6617], ["Al", 0.673, 0.3805, 0.5584], ["O", 0.9838, 0.7817, 0.5645], ["O", 0.7373, 0.3616, 0.8568], ["O", 0.5757, 0.9721, 0.2014], ["Ta", 0.2466, 0.0869, 0.6431], ["O", 0.767, 0.8988, 0.6821], ["Ta", 0.3727, 0.8022, 0.8922], ["Ta", 0.4877, 0.0754, 0.8377], ["O", 0.8283, 0.3034, 0.3169], ["O", 0.2301, 0.3601, 0.5799], ["O", 0.4257, 0.2449, 0.7997], ["O", 0.3799, 0.7435, 0.2557], ["O", 0.7694, 0.1124, 0.0688], ["O", 0.0087, 0.2174, 0.4396], ["O", 0.8936, 0.0745, 0.5737], ["Ta", 0.1002, 0.765, 0.0358], ["Ta", 0.7238, 0.0439, 0.2009], ["O", 0.7685, 0.692, 0.4268], ["O", 0.5487, 0.3012, 0.5959], ["O", 0.3826, 0.1816, 0.5927], ["Al", 0.7592, 0.7856, 0.7796], ["O", 0.3932, 0.7001, 0.768], ["O", 0.7595, 0.8385, 0.9221], ["O", 0.9548, 0.6061, 0.2847], ["O", 0.7582, 0.6011, 0.9748], ["Ta", 0.6359, 0.6006, 0.4448], ["O", 0.1709, 0.7475, 0.1741], ["O", 0.2916, 0.4137, 0.8002], ["O", 0.3549, 0.5241, 0.1803], ["O", 0.0392, 0.4966, 0.7481], ["O", 0.0076, 0.1321, 0.1829], ["O", 0.5469, 0.5226, 0.063], ["O", 0.8006, 0.1324, 0.7946], ["Ta", 0.7676, 0.2198, 0.9325], ["O", 0.9445, 0.7151, 0.0499], ["O", 0.5785, 0.0743, 0.6893], ["Ta", 0.659, 0.4782, 0.9534], ["O", 0.0398, 0.9163, 0.0789], ["Ta", 0.2539, 0.8276, 0.3082], ["O", 0.9375, 0.569, 0.5263], ["O", 0.6286, 0.7209, 0.7557], ["O", 0.8039, 0.3059, 0.554], ["O", 0.6418, 0.1816, 0.2578], ["O", 0.3978, 0.1924, 0.1906], ["Ta", 0.9857, 0.9714, 0.223], ["Ta", 0.1555, 0.806, 0.5581], ["Ta", 0.0571, 0.2473, 0.078], ["Ta", 0.343, 0.3583, 0.19], ["O", 0.7669, 0.4884, 0.2268], ["Ta", 0.5275, 0.6135, 0.6961], ["O", 0.6902, 0.3383, 0.0669], ["O", 0.5566, 0.6121, 0.3052], ["O", 0.6624, 0.5258, 0.6072], ["O", 0.4893, 0.9153, 0.8921], ["O", 0.2933, 0.3305, 0.352], ["Ta", 0.668, 0.3535, 0.2388], ["O", 0.3487, 0.3402, 0.0207], ["Ta", 0.458, 0.0695, 0.2693], ["O", 0.3674, 0.1063, 0.9501]]}, "structure_after_r2scan": {"lattice_angstrom": [[11.411, -0.118, 0.088], [-0.118, 11.685, -0.279], [0.088, -0.279, 11.665]], "sites_fractional": [["O", 0.6046, 0.1387, 0.9083], ["O", 0.563, 0.5114, 0.8306], ["O", 0.1194, 0.3636, 0.9436], ["O", 0.0583, 0.4071, 0.379], ["Ta", 0.9308, 0.4385, 0.2796], ["Ta", 0.1537, 0.4844, 0.8578], ["O", 0.3387, 0.966, 0.2577], ["Ta", 0.2813, 0.2486, 0.906], ["O", 0.5283, 0.6744, 0.5468], ["O", 0.1204, 0.7486, 0.4042], ["Ta", 0.8528, 0.185, 0.4483], ["O", 0.1322, 0.9593, 0.6358], ["O", 0.4208, 0.7191, 0.0333], ["O", 0.8809, 0.7005, 0.757], ["O", 0.5121, 0.3732, 0.2403], ["Ta", 0.1644, 0.2959, 0.4443], ["Ta", 0.7787, 0.7532, 0.0569], ["Ta", 0.4783, 0.6367, 0.1719], ["O", 0.6375, 0.7251, 0.1329], ["Ta", 0.7556, 0.055, 0.6554], ["O", 0.2013, 0.1995, 0.7479], ["O", 0.4842, 0.095, 0.4146], ["O", 0.9794, 0.3919, 0.1384], ["Al", 0.5377, 0.1484, 0.5506], ["O", 0.1938, 0.1416, 0.4898], ["O", 0.6897, 0.114, 0.5083], ["O", 0.8408, 0.0611, 0.3116], ["O", 0.1209, 0.9517, 0.3017], ["O", 0.1811, 0.3092, 0.1643], ["O", 0.3559, 0.0116, 0.7142], ["O", 0.1553, 0.161, 0.9768], ["O", 0.649, 0.4294, 0.4151], ["O", 0.222, 0.8291, 0.9352], ["Ta", 0.9362, 0.7155, 0.4062], ["O", 0.918, 0.2396, 0.9748], ["O", 0.1558, 0.6152, 0.9533], ["O", 0.9241, 0.8445, 0.3253], ["O", 0.1551, 0.6968, 0.6622], ["O", 0.431, 0.4832, 0.6319], ["O", 0.8168, 0.9019, 0.1491], ["O", 0.2889, 0.8631, 0.4751], ["Ta", 0.9913, 0.6341, 0.6613], ["Ta", 0.3813, 0.3363, 0.6618], ["Al", 0.675, 0.3827, 0.5567], ["O", 0.9803, 0.7855, 0.5647], ["O", 0.7344, 0.3572, 0.8591], ["O", 0.5736, 0.9712, 0.1886], ["Ta", 0.2411, 0.0906, 0.6363], ["O", 0.7665, 0.9045, 0.6883], ["Ta", 0.3784, 0.7906, 0.9056], ["Ta", 0.4784, 0.0719, 0.8294], ["O", 0.8262, 0.3013, 0.3161], ["O", 0.2313, 0.3594, 0.5797], ["O", 0.4249, 0.2475, 0.7962], ["O", 0.3808, 0.7448, 0.267], ["O", 0.7612, 0.1059, 0.057], ["O", 0.0088, 0.2116, 0.4248], ["O", 0.8924, 0.0788, 0.5661], ["Ta", 0.1033, 0.7612, 0.0428], ["Ta", 0.7237, 0.0416, 0.1894], ["O", 0.7684, 0.6897, 0.4322], ["O", 0.5526, 0.2995, 0.5964], ["O", 0.3827, 0.1822, 0.5864], ["Al", 0.7623, 0.7929, 0.7816], ["O", 0.3938, 0.6859, 0.7809], ["O", 0.7583, 0.8327, 0.9284], ["O", 0.962, 0.6022, 0.2919], ["O", 0.7589, 0.5972, 0.974], ["Ta", 0.6343, 0.5967, 0.4492], ["O", 0.1738, 0.7497, 0.1785], ["O", 0.2921, 0.4131, 0.8035], ["O", 0.3562, 0.5203, 0.1895], ["O", 0.0401, 0.5049, 0.7473], ["O", 0.0057, 0.1258, 0.1722], ["O", 0.5485, 0.5205, 0.0696], ["O", 0.8013, 0.1376, 0.7882], ["Ta", 0.7611, 0.2189, 0.931], ["O", 0.9453, 0.7095, 0.0572], ["O", 0.5781, 0.0771, 0.6824], ["Ta", 0.6563, 0.4757, 0.9543], ["O", 0.0453, 0.9111, 0.0835], ["Ta", 0.2554, 0.8362, 0.3125], ["O", 0.942, 0.5731, 0.5246], ["O", 0.632, 0.7218, 0.758], ["O", 0.8057, 0.3088, 0.5475], ["O", 0.6392, 0.1784, 0.252], ["O", 0.3975, 0.1907, 0.1845], ["Ta", 0.9852, 0.9712, 0.2254], ["Ta", 0.151, 0.8172, 0.5603], ["Ta", 0.0536, 0.2432, 0.0757], ["Ta", 0.3442, 0.3541, 0.1903], ["O", 0.7702, 0.4845, 0.2349], ["Ta", 0.5312, 0.6091, 0.7018], ["O", 0.6888, 0.3355, 0.0675], ["O", 0.5559, 0.6109, 0.3121], ["O", 0.6664, 0.5263, 0.6099], ["O", 0.4795, 0.9161, 0.8834], ["O", 0.2919, 0.3244, 0.3499], ["Ta", 0.6706, 0.3504, 0.2372], ["O", 0.3527, 0.3408, 0.0215], ["Ta", 0.4619, 0.0751, 0.2618], ["O", 0.3606, 0.1132, 0.9393]]}, "run_times": ["r²SCAN and HSE06 on the channel in our DFT code, 2 runs (3 to 12 atoms): 24 to 45 s each on 16 vCPUs (AMD EPYC, Intel Xeon).", "melt, quench and vibrations of the glass with PET-MAD, 6 runs (102 atoms): 797 to 1,451 s each on 4 vCPUs (AMD EPYC, Intel Xeon).", "r²SCAN relaxation of the glass in our DFT code, 6 runs (102 atoms): 92 to 294 s each on 16 vCPUs (AMD EPYC).", "levels of the glass in our DFT code, once with HSE06 and twice with dielectric-dependent PBE0, 6 runs (102 atoms): 207 to 438 s each on 16 vCPUs (AMD EPYC, Intel Xeon).", "melt and quench of the film with PET-MAD, 16 runs (128 atoms): 969 to 3,145 s each on 4 vCPUs (AMD EPYC, Intel Xeon).", "relaxation of the sheet on the film with PET-MAD and D3, 16 runs (164 atoms): 273 to 1,157 s each on 4 vCPUs (AMD EPYC, Intel Xeon).", "r²SCAN+rVV10 relaxation of the stack in our DFT code, 16 runs (164 atoms): 77 to 345 s each on 16 vCPUs (AMD EPYC, Intel Xeon)."]}